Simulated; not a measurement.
{"series": "H on the dangling bonds in a stack of SiO₂ on strained Si₀.₅Ge₀.₅(001)", "what_changes": "the site", "about": "These values are gathered from the members' own records, and the series may have further members that aren't given here. A pair of members is compared in the methods that have both. The methods disagree on it if two put it in opposite orders, each by more than any stated margin, and it's otherwise too close to tell if one is within that margin. Signs are counted likewise. A percentage is null where the mean size is within the margin. Agreement between methods doesn't show that they're right.", "quantities": [{"quantity": "the binding energy against the free atoms or radicals, in eV, with the Fermi level at mid-gap in Si₀.₅Ge₀.₅", "methods_and_checks": ["Plane-wave PAW DFT, with waves that fade out about a cutoff of 510 eV and end at 561, the one k-point (¼, ¼, ¼) and 0.01 eV of Gaussian smearing. The meta-GGA r²SCAN and the screened hybrid HSE06 each relaxed all the atoms, at a fixed lattice. The learned potential PET-MAD proposed the forms. Each defect is in its lowest held charge, and a group such as OH is whole unless a note says otherwise. A layer's band edges are calculated apart, in the same functional on a k-mesh, and lined up by the potential at its inner atoms. They are the bulk material's, and lack a thin layer's confinement, though a monolayer's are those of the lone sheet. A crystal's have r²SCAN's shift from spin–orbit coupling, which nothing else has, and a glass's lie in the tails of its bands. Against 10 measured activation energies of H₂'s reaction with dangling bonds and of the H's loss, with zero-point terms, HSE06 was 0.35 eV off on average (16% of their size). That missed our marks, but beat predicting no change between like cases. The others' mean misses were: HISS 0.36 eV (17%), r²SCAN 0.39 eV (18%). At the Si and Ge of a channel, its barriers counted from H₂ in the gas were on average 0.33 eV too low (21%), and its energies to free an H atom 0.48 eV too high (18%). Some of the measured barriers count from H₂ dissolved in the oxide, which could move that first error by 0.1 eV (6%) either way. Those are all in Si, SiGe, SiC or SiO₂, and no other material's, passivant's or step's energy was checked. r²SCAN's anharmonic X–H stretches were on average 2.6% from 12 measured ones, some of them on free surfaces. That failed our check, as it did no better between like cases than predicting no change. Against 10 measured levels of dangling bonds at Si and SiC under SiO₂, HSE06 was 0.58 eV off on average (28% of the gap). That failed our check, as it did no better between like cases than predicting no change. On Si its +1/0 levels were on average 0.31 eV too low (28%), and its 0/−1 levels 0.13 eV too high (12%). On SiC those of a C adatom over a second-layer C, which may not be the measured centre, were 2.01 eV too high (62%). Against 46 measured levels of main-group defects in bulk crystals, placed in the middle of such stacks' channels, HSE06 gave a value for 43, and was 0.13 eV off on average (7% of the gap). That missed our marks, but beat predicting no change between like cases. Against 24 measured levels of transition metals placed likewise, HSE06 was 0.18 eV off on average (13% of the gap). That passed our check. Against 9 measured levels in insulators, which are less surely assigned, HSE06 gave a value for 7, and was 0.54 eV off on average (8% of the insulator's calculated gap), mostly too low. That missed our marks, but beat predicting no change between like cases. Against 36 measured valence offsets at insulators, HSE06 was 0.73 eV off on average (36% of their size), mostly too low. That missed our marks, but beat predicting no change between like cases. HSE06's isotropic hyperfine couplings were a median of 22% from 9 measured ones. That missed our marks, but beat predicting no change between like cases. For SiO₂ on strained Si₀.₅Ge₀.₅(001), the HSE06 barrier for electrons from Si₀.₅Ge₀.₅ into amorphous SiO₂, as a mean over its interfaces, is 0.70 eV (23%) under one laboratory's measurement. On SiO₂ on strained Si₀.₅Ge₀.₅(001): The disorder of so small a cell leaves a built-in field of about 0.5 V/nm in the film, in HSE06, which shifts its levels with depth."], "members": [{"member": "a dangling bond on O, backed by one Si, at H115, 5.5 Å into the amorphous SiO₂ from interface 1, strained Si₀.₅Ge₀.₅(001) under SiO₂", "note": "At mid-gap HSE06 has the charge −1 when bare, and 0 with the passivant.", "HSE06": 4.39, "HISS": 4.55, "r²SCAN": 4.26}, {"member": "a dangling bond on Si, backed by one Ge, one O and one Si, at H111, 0.7 Å into the Si₀.₅Ge₀.₅ from interface 2, strained Si₀.₅Ge₀.₅(001) under SiO₂", "HSE06": 3.32, "HISS": 3.39, "r²SCAN": 3.35}, {"member": "a dangling bond on Si, backed by three O, at H113, 3.2 Å into the amorphous SiO₂ from interface 2, strained Si₀.₅Ge₀.₅(001) under SiO₂", "HSE06": 4.24, "HISS": 4.31, "r²SCAN": 4.21}, {"member": "a dangling bond on Si, backed by two Si and one Ge (a centre of the Pb family), at H106, 0.9 Å into the Si₀.₅Ge₀.₅ from interface 1, strained Si₀.₅Ge₀.₅(001) under SiO₂", "note": "At mid-gap HSE06 has the charge −1 when bare, and 0 with the passivant.", "HSE06": 3.36, "HISS": 3.49, "r²SCAN": 3.31}, {"member": "a dangling bond on Si, backed by two Si and one Ge (a model of the Pb1 centre), at H109, 1.0 Å into the Si₀.₅Ge₀.₅ from interface 1, strained Si₀.₅Ge₀.₅(001) under SiO₂", "HSE06": 3.32, "HISS": 3.39, "r²SCAN": 3.33}, {"member": "a dangling bond on Si, backed by two Si and one Ge, at H110, 0.8 Å into the Si₀.₅Ge₀.₅ from interface 2, strained Si₀.₅Ge₀.₅(001) under SiO₂", "HSE06": 3.37, "HISS": 3.45, "r²SCAN": 3.39}], "agreement": {"margin": 0.05, "all methods": {"on_each_member's_sign": {"agree": 6, "disagree": 0}, "on_each_pair's_order": {"agree": 8, "disagree": 0, "too_close_to_tell": 7}}, "HISS against HSE06": {"on_each_member's_sign": {"agree": 6, "disagree": 0}, "on_each_pair's_order": {"agree": 9, "disagree": 0, "too_close_to_tell": 6}, "mean_difference": 0.0967, "mean_absolute_difference_as_percent_of_the_mean_size": 2.6, "mean_absolute_difference_in_changes_between_members_as_percent_of_their_mean_size": 7.9}, "r²SCAN against HSE06": {"on_each_member's_sign": {"agree": 6, "disagree": 0}, "on_each_pair's_order": {"agree": 8, "disagree": 0, "too_close_to_tell": 7}, "mean_difference": -0.025, "mean_absolute_difference_as_percent_of_the_mean_size": 1.2, "mean_absolute_difference_in_changes_between_members_as_percent_of_their_mean_size": 12.9}}}, {"quantity": "the energy that passivation takes up, in eV, with atoms exchanged with their elements and the Fermi level at mid-gap in Si₀.₅Ge₀.₅", "methods_and_checks": ["Plane-wave PAW DFT, with waves that fade out about a cutoff of 510 eV and end at 561, the one k-point (¼, ¼, ¼) and 0.01 eV of Gaussian smearing. The meta-GGA r²SCAN and the screened hybrid HSE06 each relaxed all the atoms, at a fixed lattice. The learned potential PET-MAD proposed the forms. Each defect is in its lowest held charge, and a group such as OH is whole unless a note says otherwise. A layer's band edges are calculated apart, in the same functional on a k-mesh, and lined up by the potential at its inner atoms. They are the bulk material's, and lack a thin layer's confinement, though a monolayer's are those of the lone sheet. A crystal's have r²SCAN's shift from spin–orbit coupling, which nothing else has, and a glass's lie in the tails of its bands. Against 10 measured activation energies of H₂'s reaction with dangling bonds and of the H's loss, with zero-point terms, HSE06 was 0.35 eV off on average (16% of their size). That missed our marks, but beat predicting no change between like cases. The others' mean misses were: HISS 0.36 eV (17%), r²SCAN 0.39 eV (18%). At the Si and Ge of a channel, its barriers counted from H₂ in the gas were on average 0.33 eV too low (21%), and its energies to free an H atom 0.48 eV too high (18%). Some of the measured barriers count from H₂ dissolved in the oxide, which could move that first error by 0.1 eV (6%) either way. Those are all in Si, SiGe, SiC or SiO₂, and no other material's, passivant's or step's energy was checked. r²SCAN's anharmonic X–H stretches were on average 2.6% from 12 measured ones, some of them on free surfaces. That failed our check, as it did no better between like cases than predicting no change. Against 10 measured levels of dangling bonds at Si and SiC under SiO₂, HSE06 was 0.58 eV off on average (28% of the gap). That failed our check, as it did no better between like cases than predicting no change. On Si its +1/0 levels were on average 0.31 eV too low (28%), and its 0/−1 levels 0.13 eV too high (12%). On SiC those of a C adatom over a second-layer C, which may not be the measured centre, were 2.01 eV too high (62%). Against 46 measured levels of main-group defects in bulk crystals, placed in the middle of such stacks' channels, HSE06 gave a value for 43, and was 0.13 eV off on average (7% of the gap). That missed our marks, but beat predicting no change between like cases. Against 24 measured levels of transition metals placed likewise, HSE06 was 0.18 eV off on average (13% of the gap). That passed our check. Against 9 measured levels in insulators, which are less surely assigned, HSE06 gave a value for 7, and was 0.54 eV off on average (8% of the insulator's calculated gap), mostly too low. That missed our marks, but beat predicting no change between like cases. Against 36 measured valence offsets at insulators, HSE06 was 0.73 eV off on average (36% of their size), mostly too low. That missed our marks, but beat predicting no change between like cases. HSE06's isotropic hyperfine couplings were a median of 22% from 9 measured ones. That missed our marks, but beat predicting no change between like cases. For SiO₂ on strained Si₀.₅Ge₀.₅(001), the HSE06 barrier for electrons from Si₀.₅Ge₀.₅ into amorphous SiO₂, as a mean over its interfaces, is 0.70 eV (23%) under one laboratory's measurement. On SiO₂ on strained Si₀.₅Ge₀.₅(001): The disorder of so small a cell leaves a built-in field of about 0.5 V/nm in the film, in HSE06, which shifts its levels with depth."], "members": [{"member": "a dangling bond on O, backed by one Si, at H115, 5.5 Å into the amorphous SiO₂ from interface 1, strained Si₀.₅Ge₀.₅(001) under SiO₂", "note": "At mid-gap HSE06 has the charge −1 when bare, and 0 with the passivant.", "HSE06": -2.13, "HISS": -2.29, "r²SCAN": -1.93}, {"member": "a dangling bond on Si, backed by one Ge, one O and one Si, at H111, 0.7 Å into the Si₀.₅Ge₀.₅ from interface 2, strained Si₀.₅Ge₀.₅(001) under SiO₂", "HSE06": -1.05, "HISS": -1.12, "r²SCAN": -1.01}, {"member": "a dangling bond on Si, backed by three O, at H113, 3.2 Å into the amorphous SiO₂ from interface 2, strained Si₀.₅Ge₀.₅(001) under SiO₂", "HSE06": -1.97, "HISS": -2.05, "r²SCAN": -1.88}, {"member": "a dangling bond on Si, backed by two Si and one Ge (a centre of the Pb family), at H106, 0.9 Å into the Si₀.₅Ge₀.₅ from interface 1, strained Si₀.₅Ge₀.₅(001) under SiO₂", "note": "At mid-gap HSE06 has the charge −1 when bare, and 0 with the passivant.", "HSE06": -1.09, "HISS": -1.23, "r²SCAN": -0.98}, {"member": "a dangling bond on Si, backed by two Si and one Ge (a model of the Pb1 centre), at H109, 1.0 Å into the Si₀.₅Ge₀.₅ from interface 1, strained Si₀.₅Ge₀.₅(001) under SiO₂", "HSE06": -1.06, "HISS": -1.13, "r²SCAN": -0.99}, {"member": "a dangling bond on Si, backed by two Si and one Ge, at H110, 0.8 Å into the Si₀.₅Ge₀.₅ from interface 2, strained Si₀.₅Ge₀.₅(001) under SiO₂", "HSE06": -1.11, "HISS": -1.18, "r²SCAN": -1.05}], "agreement": {"margin": 0.05, "all methods": {"on_each_member's_sign": {"agree": 6, "disagree": 0}, "on_each_pair's_order": {"agree": 8, "disagree": 0, "too_close_to_tell": 7}}, "HISS against HSE06": {"on_each_member's_sign": {"agree": 6, "disagree": 0}, "on_each_pair's_order": {"agree": 10, "disagree": 0, "too_close_to_tell": 5}, "mean_difference": -0.0983, "mean_absolute_difference_as_percent_of_the_mean_size": 7.0, "mean_absolute_difference_in_changes_between_members_as_percent_of_their_mean_size": 8.2}, "r²SCAN against HSE06": {"on_each_member's_sign": {"agree": 6, "disagree": 0}, "on_each_pair's_order": {"agree": 8, "disagree": 0, "too_close_to_tell": 7}, "mean_difference": 0.095, "mean_absolute_difference_as_percent_of_the_mean_size": 6.8, "mean_absolute_difference_in_changes_between_members_as_percent_of_their_mean_size": 11.9}}}]}